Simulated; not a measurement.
{"material": "LaIr2Si2", "space_group": "I4/mmm (139)", "method": "Plane-wave PAW DFT in our DFT code, on a perfect, fully ordered crystal, which may really be disordered, or stable only at another pressure or temperature. The main method, r²SCAN, relaxed it at 0 K within its space group, and searched its primitive cell for a lower electronic or magnetic state. Its Fermi surface is in r²SCAN, PBEsol, LAK (the meta-GGA of Lebeda, Aschebrock and Kümmel), HSE06 and r²SCAN with spin–orbit coupling, all from that structure and any moments, with no further search. Spin–orbit coupling is left out unless it's named. The interpolated bands were cut into sheets at a row of energies, for a thermal mean at 295 K, and Chambers's formula was summed over the electrons' semiclassical orbits on them, without magnetic breakdown. Except in any section on phonons, the scattering isn't calculated. Every state is assumed to have either the same mean free path λ or the same relaxation time, whose size then cancels from the weak-field Hall coefficient.", "definitions": "The Hall tensor R is that of E = (R B) × J, and is negative for electrons. Its mean is a third of its trace. The Hall density is 1/|eR|, from that mean, and counts the carriers only for a single round pocket. ρλ is the resistivity times an equal path, and its mean is that of the mean conductivity. The Hall mobility is the size of the mean R over the mean resistivity, so in an anisotropic metal it mixes directions. It's left out where the anisotropy is extreme, or puts it above the mobility for every choice of axes. The ballistic conductance is per area of the named plane. x lies along a, y in the plane of a and b, and z at right angles to both.", "tests": "Our tests, as shares of a Hall tensor's largest component (or of 0.5e-10 m³/C, if that is more), for assumed scattering: in the main method, finer meshes and sheets moved about 4,000 metals' tensors at 0 K by a median 0.3%, about one in 100 by over 10%, and the worst by 56%. Our own sum over the triangles stands in for the orbits where the usual sheets failed, where ρλ differs over tenfold between directions, or where the tensors at 0 and 295 K lie very far apart. In PBEsol, VASP with BoltzTraP2 repeated 131 cells of up to 8 atoms within a median 2.5% for equal paths and 5% for equal times, though a tenth were over about 20% off, and the worst 73%. The finer settings moved the mean transverse magnetoresistance at 100 T nm by a median 0.3% of itself and up to 20%, where it's over 0.001%. HSE06's k-mesh is twice as coarse as the others', and neither it nor the phonons' meshes were tested.", "lab_check": "Our Hall coefficients missed their lab check, which was fixed beforehand for equal paths. In 15 nonmagnetic compounds at room temperature, two of them silicides and none an aluminide, the main method's differed from the measured ones by a median 59%, with one sign wrong, and 5 of 14 elements' signs were wrong too. For equal times the compounds' differed by 57%, with no sign wrong. With the phonons' own scattering they differed by 39%, with no sign wrong, in the 14 that gave a value. Most of the measurements are of films or were read off figures, and three doubtful ones were left out. Other studies of three of our worst misses, which we looked for only afterwards, differ from those used by up to tenfold and lie nearer to ours, so these figures may overstate our errors up to twofold.", "series": ["Crystals in I4/mmm with 1 La, 2 Si and 2 X in the primitive cell: Hall coefficients"], "doubts": ["Some of these results are doubtful; see the notes after them."], "with_the_phonons'_scattering": "Its phonons weren't calculated, so its stability is unchecked too.", "Hall_coefficient_at_295_K_for_assumed_scattering_1e-10_m3_C": {"r²SCAN": {"equal_mean_free_paths": {"field along a": 4.27, "field along c": 0.311, "mean": 2.95}, "equal_relaxation_times": {"field along a": 4.86, "field along c": 3.55, "mean": 4.43}}, "PBEsol": {"equal_mean_free_paths": {"field along a": 3.66, "field along c": -0.435, "mean": 2.29}, "equal_relaxation_times": {"field along a": 4.81, "field along c": 4.05, "mean": 4.56}}, "LAK": {"equal_mean_free_paths": {"field along a": 4.3, "field along c": 0.503, "mean": 3.03}, "equal_relaxation_times": {"field along a": 4.71, "field along c": 3.37, "mean": 4.26}}, "HSE06": {"equal_mean_free_paths": {"field along a": 4.32, "field along c": 0.521, "mean": 3.05}, "equal_relaxation_times": {"field along a": 4.43, "field along c": 2.96, "mean": 3.94}}, "r²SCAN with spin–orbit coupling": {"equal_mean_free_paths": {"field along a": 4.34, "field along c": 0.325, "mean": 3.0}, "equal_relaxation_times": {"field along a": 4.63, "field along c": 3.36, "mean": 4.21}}}, "its_mean_for_equal_paths": {"sign": "All 5 methods with a value have it positive, though they share that assumption.", "range_across_methods_1e-10_m3_C": 0.76, "as_percent_of_their_mean_size": 27.0}, "from_that_mean": {"r²SCAN": {"sign": "as of holes", "Hall_density_1e22_per_cm3": 2.12, "Hall_density_per_atom": 0.374, "Hall_mobility_for_each_nm_of_path_cm2_V_s": 1.57}, "PBEsol": {"sign": "as of holes", "Hall_density_1e22_per_cm3": 2.72, "Hall_density_per_atom": 0.481, "Hall_mobility_for_each_nm_of_path_cm2_V_s": 1.25}, "LAK": {"sign": "as of holes", "Hall_density_1e22_per_cm3": 2.06, "Hall_density_per_atom": 0.364, "Hall_mobility_for_each_nm_of_path_cm2_V_s": 1.6}, "HSE06": {"sign": "as of holes", "Hall_density_1e22_per_cm3": 2.04, "Hall_density_per_atom": 0.361, "Hall_mobility_for_each_nm_of_path_cm2_V_s": 1.63}, "r²SCAN with spin–orbit coupling": {"sign": "as of holes", "Hall_density_1e22_per_cm3": 2.08, "Hall_density_per_atom": 0.368, "Hall_mobility_for_each_nm_of_path_cm2_V_s": 1.57}}, "by_band_in_r²SCAN_for_equal_paths": {"about": "The bands near the Fermi level, upwards in energy, but for those with next to no part. Two that a screw axis sticks together on a face of the zone count as one.", "bands": [{"percent_of_the_conductivity": 27.7, "part_of_the_mean_Hall_coefficient_1e-10_m3_C": 2.24}, {"percent_of_the_conductivity": 72.3, "part_of_the_mean_Hall_coefficient_1e-10_m3_C": 0.713}]}, "magnetoresistance": {"about": "The rise of the resistivity in a field, in % and to no finer than 0.001, for equal paths. It depends only on the field times the path. A mean is over fields and currents along x, y and z. These values have no lab check.", "transverse_mean": {"r²SCAN": {"100 T nm": 0.38, "1000 T nm": 17.0}, "PBEsol": {"100 T nm": 0.48, "1000 T nm": 20.0}, "LAK": {"100 T nm": 0.35, "1000 T nm": 16.0}, "HSE06": {"100 T nm": 0.33, "1000 T nm": 15.0}, "r²SCAN with spin–orbit coupling": {"100 T nm": 0.36, "1000 T nm": 16.0}}, "longitudinal_mean": {"r²SCAN": {"100 T nm": 0.19, "1000 T nm": 12.0}, "PBEsol": {"100 T nm": 0.22, "1000 T nm": 12.0}, "LAK": {"100 T nm": 0.18, "1000 T nm": 11.0}, "HSE06": {"100 T nm": 0.18, "1000 T nm": 12.0}, "r²SCAN with spin–orbit coupling": {"100 T nm": 0.19, "1000 T nm": 12.0}}, "in_r²SCAN_at_100_T_nm": {"field along x": {"current along x": 0.24, "current along y": 0.52, "current along z": 0.27}, "field along y": {"current along x": 0.52, "current along y": 0.24, "current along z": 0.27}, "field along z": {"current along x": 0.36, "current along y": 0.36, "current along z": 0.09}}}, "Fermi_surface": {"r²SCAN": {"rho_lambda_1e-16_ohm_m2": {"along a": 27.1, "along c": 11.7, "mean": 18.8}, "mean_speed_1e5_m_s": 6.5, "ballistic_conductance_1e15_S_m2": {"(001)": 0.529, "(100)": 0.314, "(110)": 0.303, "(101)": 0.359, "(111)": 0.334}}, "PBEsol": {"rho_lambda_1e-16_ohm_m2": {"along a": 26.1, "along c": 11.6, "mean": 18.4}, "mean_speed_1e5_m_s": 5.93, "ballistic_conductance_1e15_S_m2": {"(001)": 0.535, "(100)": 0.324, "(110)": 0.312, "(101)": 0.369, "(111)": 0.343}}, "LAK": {"rho_lambda_1e-16_ohm_m2": {"along a": 27.3, "along c": 11.8, "mean": 19.0}, "mean_speed_1e5_m_s": 6.72, "ballistic_conductance_1e15_S_m2": {"(001)": 0.524, "(100)": 0.311, "(110)": 0.301, "(101)": 0.356, "(111)": 0.331}}, "HSE06": {"rho_lambda_1e-16_ohm_m2": {"along a": 27.2, "along c": 11.5, "mean": 18.7}, "mean_speed_1e5_m_s": 8.01, "ballistic_conductance_1e15_S_m2": {"(001)": 0.537, "(100)": 0.315, "(110)": 0.304, "(101)": 0.36, "(111)": 0.335}}, "r²SCAN with spin–orbit coupling": {"rho_lambda_1e-16_ohm_m2": {"along a": 27.5, "along c": 11.9, "mean": 19.2}, "mean_speed_1e5_m_s": 6.29, "ballistic_conductance_1e15_S_m2": {"(001)": 0.518, "(100)": 0.309, "(110)": 0.296, "(101)": 0.354, "(111)": 0.328}}}, "at_0_K": {"Hall_coefficient_1e-10_m3_C": {"r²SCAN": {"equal_mean_free_paths": {"field along a": 4.33, "field along c": 0.475, "mean": 3.04}, "equal_relaxation_times": {"field along a": 4.83, "field along c": 3.52, "mean": 4.39}}}, "largest_change_of_a_component_with_finer_meshes_and_sheets_in_r²SCAN": {"equal_mean_free_paths": {"1e-10_m3_C": 0.004, "percent_of_the_largest_component": 0.1}, "equal_relaxation_times": {"1e-10_m3_C": 0.003, "percent_of_the_largest_component": 0.1}}}, "copper_calculated_likewise": {"Hall_coefficient_at_295_K_1e-10_m3_C": {"with_the_phonons'_scattering": {"r²SCAN": -0.399, "PBEsol": -0.389, "RPBE": -0.477}, "equal_mean_free_paths": {"r²SCAN": -0.357, "PBEsol": -0.358, "LAK": -0.35, "HSE06": -0.375}, "equal_relaxation_times": {"r²SCAN": -0.452, "PBEsol": -0.453, "LAK": -0.444, "HSE06": -0.472}}, "transverse_magnetoresistance_at_100_T_nm_percent": {"r²SCAN": 0.027, "PBEsol": 0.027, "LAK": 0.027, "HSE06": 0.028}}, "structure_in_r²SCAN": {"conventional_cell": {"lengths_A": [4.1265, 4.1265, 10.3707], "angles_deg": [90.0, 90.0, 90.0]}, "primitive_vectors_A": [[-2.0633, 2.0633, 5.1853], [2.0633, -2.0633, 5.1853], [2.0633, 2.0633, -5.1853]], "fractional_sites": [["La", 0.0, 0.0, 0.0], ["Ir", 0.75, 0.25, 0.5], ["Ir", 0.25, 0.75, 0.5], ["Si", 0.3705, 0.3705, 0.0], ["Si", 0.6295, 0.6295, 0.0]]}, "notes_on_the_results": {"doubts": ["In r²SCAN its ρλ differs 2.3-fold between directions, so a polycrystal's Hall coefficient can lie far from this mean."]}, "run_times": ["r²SCAN relaxation of the crystal, with a search for lower electronic states, in our DFT code (5 atoms): 427 s on 32 vCPUs (Intel Xeon).", "r²SCAN Fermi sheets at 295 K, with their orbits in a magnetic field, in our DFT code (5 atoms): 91 s on 16 vCPUs (Intel Xeon).", "r²SCAN Fermi sheets at 0 K, with their orbits in a magnetic field, in our DFT code, 2 runs (5 atoms): 32 to 100 s each on 16 vCPUs (AMD EPYC, AMD EPYC 9755).", "PBEsol Fermi sheets at 295 K, with their orbits in a magnetic field, in our DFT code (5 atoms): 38 s on 16 vCPUs (AMD EPYC).", "LAK Fermi sheets at 295 K, with their orbits in a magnetic field, in our DFT code (5 atoms): 81 s on 16 vCPUs (Intel Xeon).", "HSE06 Fermi sheets at 295 K, with their orbits in a magnetic field, in our DFT code (5 atoms): 91 s on 16 vCPUs (Intel Xeon).", "r²SCAN with spin–orbit coupling Fermi sheets at 295 K, with their orbits in a magnetic field, in our DFT code (5 atoms): 241 s on 16 vCPUs (Intel Xeon)."]}